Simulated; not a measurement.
{"material": "amorphous Ta₈₃Bi₁₇ oxide", "nominal_atomic_percent": {"Bi": 5.11, "O": 69.97, "Ta": 24.92}, "how_its_cells_were_made": "The learned potential PET-MAD-S 1.6 cooled 6 melts of about 100 atoms (starting temperature 4100 to 4500 K) at 91 to 98 K/ps, with its pressure corrected to DFT's, to 45% of their starting temperature, and then to 300 K in a few ps. VASP, in r²SCAN+rVV10 without spin, then relaxed each glass's atoms and volume at 0 K. Springs kept the hot anions from pairing. So fast a quench leaves more disorder than a real glass has, and the composition may really crystallise or unmix.", "cell": "Number 1 of 6. One cell's values scatter about the glass's.", "atoms_in_the_cell": {"Bi": 5, "O": 70, "Ta": 25}, "structure": {"method": "A learned potential's quench, last relaxed in r²SCAN+rVV10 by our DFT code.", "cubic_cell_side_angstrom": 11.303, "positions_angstrom": {"Bi": [[5.54, 5.71, 3.83], [11.22, 10.95, 3.54], [10.44, 8.07, 6.94], [5.05, 7.91, 0.25], [9.18, 4.09, 8.14]], "O": [[4.1, 11.24, 11.28], [9.83, 7.18, 3.18], [3.73, 4.62, 4.43], [0.08, 0.1, 10.05], [7.24, 6.0, 7.71], [1.18, 7.74, 9.13], [10.96, 1.76, 4.02], [6.24, 3.94, 8.8], [8.37, 2.14, 4.32], [1.47, 3.6, 5.75], [3.48, 7.76, 3.84], [1.12, 0.5, 6.24], [2.14, 10.61, 3.72], [10.06, 9.21, 5.14], [3.4, 1.36, 5.05], [4.51, 9.72, 5.38], [6.46, 6.47, 10.14], [2.3, 10.07, 9.74], [8.9, 0.09, 0.04], [5.08, 9.21, 9.73], [4.16, 5.51, 7.99], [8.73, 4.52, 3.42], [8.41, 8.45, 7.47], [6.67, 4.64, 5.32], [1.79, 4.94, 9.03], [7.82, 2.99, 6.95], [9.52, 6.6, 9.18], [2.06, 3.43, 3.04], [1.65, 2.09, 10.91], [4.4, 10.01, 2.55], [2.04, 9.12, 5.88], [7.47, 3.81, 11.24], [5.58, 2.95, 3.79], [0.71, 8.69, 2.43], [3.95, 1.67, 2.17], [2.43, 6.33, 6.01], [6.37, 1.08, 6.34], [8.86, 2.06, 1.72], [10.91, 9.74, 8.11], [7.52, 10.02, 4.95], [11.14, 4.48, 3.62], [5.19, 3.21, 6.73], [1.84, 5.96, 2.89], [9.91, 2.49, 10.57], [6.17, 0.3, 3.25], [0.18, 6.37, 5.09], [6.39, 1.42, 0.6], [8.35, 7.02, 5.08], [9.67, 4.88, 6.27], [2.12, 4.51, 0.3], [5.32, 5.44, 1.08], [11.18, 6.05, 1.0], [0.19, 0.31, 1.56], [3.04, 8.49, 0.96], [2.31, 2.39, 8.33], [6.55, 10.06, 0.98], [5.17, 6.7, 5.78], [3.61, 8.03, 7.78], [10.76, 2.64, 7.67], [5.04, 1.0, 8.99], [7.65, 1.72, 9.32], [10.8, 8.97, 11.24], [11.15, 3.11, 1.5], [6.64, 8.35, 3.31], [4.33, 3.61, 10.42], [3.46, 10.93, 7.5], [7.86, 8.97, 10.11], [3.66, 6.71, 10.4], [9.19, 9.6, 2.42], [8.74, 7.73, 0.84]], "Ta": [[3.67, 2.68, 3.75], [9.68, 5.69, 4.59], [4.05, 10.68, 9.44], [11.27, 1.39, 0.07], [2.62, 8.96, 2.68], [0.49, 9.54, 9.71], [3.53, 7.83, 5.92], [7.94, 7.4, 8.93], [5.16, 0.35, 1.5], [5.87, 9.93, 4.03], [8.13, 1.94, 11.19], [5.71, 5.06, 7.11], [1.63, 5.19, 4.62], [8.28, 9.66, 0.49], [6.86, 2.58, 5.23], [1.0, 4.62, 1.74], [2.73, 6.65, 8.87], [10.52, 7.72, 1.47], [9.8, 2.89, 3.1], [2.76, 10.9, 5.8], [8.59, 8.66, 4.09], [2.56, 3.49, 9.98], [5.93, 4.76, 10.79], [6.25, 2.06, 8.05], [1.06, 2.26, 6.96]]}}, "density": {"method": "The volume that VASP's r²SCAN+rVV10 gave after the learned potential's quench.", "known_error": "It was 4% from the measured density (root mean square) in 45 oxide glasses and dense films.", "g_per_cm3": 7.69}, "thermal_conductivity": {"method": "Calculated by the harmonic theory of Allen and Feldman, in r²SCAN+rVV10 without spin, by our plane-wave PAW DFT code. That relaxed the cell's atoms again at its volume, to 0.003 eV/Å, and found its force constants by perturbation theory, at 500 eV and Γ. They were interpolated to 4×4×4 wavevectors, with the long-ranged forces of the Born charges. A mode's diffusivity sums its couplings to the others by the heat flux, and we gave that sum's delta function a Gaussian's standard deviation of 1 meV, which is four spacings of the lower half of the modes. The modes have Bose–Einstein statistics, and the structure is frozen at every temperature. Anharmonicity, the long free paths of sound waves, any electrons' heat and a film's interfaces are left out.", "known_error": "It usually reads low, and it failed its check on films. For about 55 bulk oxide glasses at room temperature, it gave a median 0.8 of the measured value, and 0.65 to 1.1 for eight in ten. About a quarter of those were measured as diffusivities, which we multiplied by our own heat capacities. For 19 oxide and nitride films the median was 0.8 too, but that range was 0.5 to 1.6, and it predicted the changes between one laboratory's films no better than assuming none. In–Zn and In–Ga–Zn oxides read 0.45 to 0.75, and no oxide of Hf or Zr could be checked. Other temperatures are nearly unchecked, and the cold values can be much lower still, as Si₃N₄'s was at 100 K.", "at_300_k_w_per_m_k": 0.607, "along_x_y_and_z_at_300_k_w_per_m_k": [0.582, 0.598, 0.642], "by_temperature_w_per_m_k": {"100 K": 0.33, "150 K": 0.434, "200 K": 0.51, "250 K": 0.565, "300 K": 0.607, "400 K": 0.662, "500 K": 0.695, "600 K": 0.715}}, "dielectric_response": {"method": "Perturbation theory in r²SCAN+rVV10 by our DFT code, on a shifted 2×2×2 mesh, with the ions' part from the harmonic modes at Γ. One soft mode can dominate that part in a cell.", "known_error": "These weren't themselves checked against measurements. In 356 oxide cells both constants were a median 2% above those of a method in VASP, whose static constant erred by about 25% against measured oxides. That one was 1.6 to 1.8 times too high for five of nine films with much La or Zr, and only 0.4 to 0.6 of the four highest measured constants, those of Nb₂O₅, SrTa₂O₆, LaLuO₃ and a bismuth borate.", "electronic_dielectric_constant": 4.34, "static_dielectric_constant": 20.3, "mean_born_charges_e": {"Bi": 4.4, "O": -2.49, "Ta": 6.09}}, "run_times": ["r²SCAN+rVV10 relaxation, perturbation theory with a field and Allen–Feldman sums in our DFT code (100 atoms): 626 s on 16 vCPUs (AMD EPYC)."]}